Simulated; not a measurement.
{"formula": "TiCu3", "space_group": "Pmmn", "property": "lattice thermal conductivity", "of": {"temperature_K": 600}, "method": {"name": "the phonons' Boltzmann equation with three-phonon, four-phonon and isotope scattering but none by electrons, and wave-like tunnelling between branches, on forces from r²SCAN", "program": "The DFT code, phono3py 4.13 and FourPhonon 1.3, with our own scripts for the force constants", "known_error": "In our test on six metals, against the lattice's part in published calculations that have the electrons' scattering, three came within 15% and three were about 2 to 4 times too high, and four carbides and nitrides that we checked for their high values were 4 to 9 times too high."}, "notes": ["The conductivity is a mean over directions, for the perfect lattice as it is at 0 K, whether or not that survives to this temperature.", "The force constants were fitted to the forces in 140 randomly displaced supercells, without the long-range forces of Born charges, which need a gap.", "In r²SCAN the crystal has no gap, or one of under 0.1 eV. Heat that electrons carry, which is most of a good metal's, is left out, and so is their scattering of phonons. In our test, InAs, InSb and black phosphorus, whose calculated gaps are under 0.1 eV, came within 13% of their measured conductivities. Cu, TiC and θ-TaN came within 15% of the lattice's part in published calculations that have that scattering, but W was 4 times as high. Al was about 2 to 3.5 times as high as published even without it. TiN, HfN, TaC and NbC, which were checked for their high values, were 4 to 9 times as high as published lattice parts.", "The strongest bonds set the cubic forces' share, which says little of a loosely held atom.", "The carriers' medians are weighted by the heat that each mode carries, and that of the free path needn't be the product of the other two. These medians follow whichever modes still carry the heat, so more scattering can raise them.", "Branches are counted from the lowest at each wavevector.", "The phonons' mesh has 1,287 wavevectors, and a listed mode's share of the heat is that of all its equivalent wavevectors together. The modes nearest Γ also stand for the longer waves that the mesh misses, so their shares, and those of the lowest frequencies, depend on the mesh. The four-phonon rates are sampled at random, so the lifetime and share of a mode that is scattered mostly that way can be far off.", "Tunnelling between branches is in the conductivity, and is left out of the shares of the heat and of the medians. Tunnelling isn't calculated again for any figure in grains, with one isotope or without four-phonon scattering.", "The grains' walls are taken to scatter every phonon.", "The heat capacity and the diffusivity too are the vibrations' alone.", "The supercells' electrons are smeared by 0.2 eV, which weakens any anomaly that comes from the Fermi surface.", "Wavevectors q are in the reciprocal axes of the conventional cell."], "structure": {"origin_choice": 2, "cell": {"a": 4.274, "b": 5.375, "c": 4.389}, "sites": [["Ti", "2a", 0.25, 0.25, 0.1598], ["Cu", "2b", 0.25, 0.75, 0.1818], ["Cu", "4e", 0.25, 0.5035, 0.6667]], "relaxed_in": "r²SCAN", "starting_structure": "a calculated one from the Materials Project"}, "values": {"conductivity_W_per_m_K": 3.0, "conductivity_by_axis_W_per_m_K": {"a": 3.2, "b": 2.7, "c": 3.0}, "isotopically_pure_conductivity_W_per_m_K": 3.0, "conductivity_in_100_nm_grains_W_per_m_K": 2.6, "lattice_thermal_diffusivity_mm2_per_s": 0.92, "isochoric_heat_capacity_MJ_per_m3_K": 3.23, "heat_carriers": {"median_free_path_nm": 6.1, "median_speed_km_per_s": 2.7, "median_lifetime_ps": 2.1, "percent_of_heat_capacity_that_carries_half_the_heat": 2.0}, "frequency_below_which_heat_is_carried_cm-1": {"50%": 83, "90%": 169}, "percent_of_heat_by_frequency_cm-1": {"0 to 40": 18, "40 to 60": 14, "60 to 80": 16, "80 to 100": 15, "100 to 120": 10, "120 to 140": 7, "140 to 160": 6, "160 to 180": 5, "180 to 200": 5, "over 200": 3}, "percent_of_heat_by_branch": {"1": 17, "2": 21, "3": 31, "4": 5, "5": 3, "6": 3, "7 to 24": 19}, "modes_that_carry_the_most_heat": [{"branch": 3, "at": "q = (0, 0, 1/11)", "equivalent_wavevectors": 2, "frequency_cm-1": 39, "speed_km_per_s": 5.6, "lifetime_ps": 16, "percent_of_heat": 2.4}, {"branch": 3, "at": "q = (1/13, 1/9, 1/11)", "equivalent_wavevectors": 8, "frequency_cm-1": 62, "speed_km_per_s": 5.2, "lifetime_ps": 5.8, "percent_of_heat": 2.3}, {"branch": 3, "at": "q = (1/13, 1/9, 0)", "equivalent_wavevectors": 4, "frequency_cm-1": 49, "speed_km_per_s": 5.3, "lifetime_ps": 9.8, "percent_of_heat": 2.1}, {"branch": 3, "at": "q = (0, 1/9, 0)", "equivalent_wavevectors": 2, "frequency_cm-1": 37, "speed_km_per_s": 5.1, "lifetime_ps": 16, "percent_of_heat": 2.1}, {"branch": 3, "at": "q = (1/13, 0, 0)", "equivalent_wavevectors": 2, "frequency_cm-1": 36, "speed_km_per_s": 6.0, "lifetime_ps": 14, "percent_of_heat": 2.0}, {"branch": 3, "at": "q = (1/13, 0, 1/11)", "equivalent_wavevectors": 4, "frequency_cm-1": 48, "speed_km_per_s": 5.1, "lifetime_ps": 9.8, "percent_of_heat": 2.0}, {"branch": 3, "at": "q = (0, 1/9, 1/11)", "equivalent_wavevectors": 4, "frequency_cm-1": 55, "speed_km_per_s": 5.5, "lifetime_ps": 6.2, "percent_of_heat": 1.5}, {"branch": 3, "at": "q = (2/13, 1/9, 1/11)", "equivalent_wavevectors": 8, "frequency_cm-1": 83, "speed_km_per_s": 5.0, "lifetime_ps": 3.9, "percent_of_heat": 1.2}], "heat_capacity_weighted_anharmonic_linewidth_percent_of_frequency": 3.4, "cubic_forces_at_classical_thermal_displacements_percent_of_harmonic": 24, "four_phonon_percent_of_heat_carrying_phonons_scattering": 17, "tunnelling_percent_of_conductivity": 12}, "ground_state": {"method": "r²SCAN", "program": "dft", "energy_above_hull_meV_per_atom": 7, "magnetic_order": "none"}, "notes_on_the_results": {"notes": ["The conductivity would be 22% higher without four-phonon scattering, and 2% lower in the relaxation-time approximation.", "Our own correction for the longest sound waves, which phono3py's mesh samples poorly, gives 8% of the conductivity.", "A separate calculation of its harmonic spectrum, by frozen waves, found no imaginary mode at its own wavevectors."]}, "run_times": {"this_property": ["Drawing of randomly displaced supercells: 1 s on 4 vCPUs (Intel Xeon).", "r²SCAN single point, 144 runs: from 13 s (24 atoms, 48 k-points) to 93 s (40 atoms, 112 k-points) on 16 vCPUs, summing to 75 min.", "phono3py and FourPhonon, phonon Boltzmann transport with three-phonon scattering and randomly sampled four-phonon processes, after a fit of force constants to given forces (8 atoms, 1,287 three-phonon q-points): 3.2 min on 16 vCPUs (AMD EPYC).", "Together these used 21 vCPU-hours."]}}